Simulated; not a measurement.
{"material": "amorphous SiO₂/largely crystalline HfO₂ with an oxide layer of Zr, at 3.6×10¹⁴ cations/cm²", "family": "thinner and thicker dipole layers between amorphous silica and largely crystalline hafnia", "design": {"dopant": "Zr", "codopant": null, "share": 50, "cations": 4}, "added_cations_1e14_per_cm2": {"Zr": 3.63}, "method": "Learned potentials made this structure. NEP89 quenched the two films, and PET-MAD relaxed them, and then, with every mass set to 25 u, melted the middle of the stack at 5000 K, held it at 3200 K for 4.5 ps, cooled it to 1400 K in 9 ps and then to 100 K, and relaxed it. r²SCAN at 500 eV (PAW, Γ point, dipole correction) then relaxed it for up to 12 steps, towards 0.12 eV/Å. Atoms tagged 0 stayed where the potentials put them, and those tagged 2 moved as one body. The undoped stacks' and crystalline oxides' values were calculated beforehand in the DFT code, with the same PAW files. A threshold shift is the vacuum step of a blank, which is the same stack with a layer of HfO₂, less this stack's. The blank's layer has as many cations as this one. What HSE06 adds to the blank is taken from a blank with eight. No cell was tested for whether bonds still join the silica to the hafnia.", "check_against_measurements": "At this dose the method failed its check. With La, Al and Y, mean shifts from the blank were 0.165 V off, where predicting no shift gives 0.166, though the three came out in the measured order. From the stack with no layer, which wasn't the check's zero, they were 0.05 V off. The measured values were interpolated or scaled from other doses, and the other elements and quantities are unchecked at this one. No measured shift was compared for Zr.", "limits": "There is no silicon channel, gate metal or fixed charge, and the layer was put at the interface by hand. The potentials have no explicit long-range electrostatics. PET-MAD's energies favour large dipoles more than r²SCAN's do, so it probably exaggerates differences between layers. The slab's free faces can set its gap. The melt's height is fixed by an assumed volume for each oxide, which the added thickness mostly repeats.", "note": "This is one small glass. Its step scatters from glass to glass by 0.6 to 1.2 V, depending on the layer, so only the mean of many is a prediction. A state's shares are as the DFT code divides it among the atoms, and another division would give other shares.", "zero_of_the_shifts": "The blank only adds HfO₂ to HfO₂, which should shift nothing, yet its vacuum step lies 0.21 ± 0.05 V from that of the stack with no layer, for an unknown cause. So the zero of these shifts is unsure by about that much, and those from the blank were mostly more negative than the measured ones. This layer's mean shift is negative from the blank and positive from the stack with no layer, so the calculation doesn't show which way it moves a threshold.", "threshold_shift_of_all_cells_V": {"mean": -0.005, "standard_error": 0.066, "cells": 126, "mean_from_the_stack_with_no_layer": 0.207}, "r2SCAN": {"vacuum_step_hafnia_less_silica_eV": -1.644, "slab_gap_eV": 4.174, "highest_filled_state_shares": {"Si": 0.0, "O": 0.94, "Hf": 0.05, "Zr": 0.0}, "lowest_empty_state_shares": {"Si": 0.0, "O": 0.38, "Hf": 0.62, "Zr": 0.01}, "threshold_shift_V": 0.464, "largest_force_left_eV_per_angstrom": 0.091, "dopants": {"Zr": {"effective_coordination_number": 4.82, "oxygen_bond_angstrom": 2.062, "share_of_its_oxygens_on_Si": 0.42, "share_of_its_oxygens_on_Hf": 0.58}}, "Si_O_Si_bridges": 43, "oxygens_on_one_Si": 10, "O_O_bonds": 0}, "structure_from_the_learned_potentials": {"cell_angstrom": [10.5, 10.5, 28.0], "elements": "Si O O O O O O O O O Si Si O Si O O O O O Si O O Si Si Si O O Si O O O O O Si Si Si Si O O O Si O Si O O Si O Si O O O O O O O Si Si O O Si O Si Si O O Si O O O O O Si Hf Hf O Hf Hf O O O Hf O Hf O O O O O O O O O O O Hf Hf O O O O O O O O O O O Hf O O O Hf O Hf Hf O Hf O O Hf O Hf Hf O O Hf O O Hf O O Hf Hf O Hf O O O Hf O Hf O O Hf O O Zr Zr Zr O O O Zr O O O", "tags": "010010000000111110100001100110100011110101010110101010110010011000011110111212122212222222211122112221121221121212111212122211122111212111121221111111111111", "positions_angstrom": [[1.001, 0.464, 6.325], [0.676, 9.327, 10.216], [0.733, 9.462, 5.698], [10.414, 1.648, 5.983], [5.272, 8.206, 12.259], [9.079, 9.995, 8.662], [3.467, 5.588, 7.537], [7.79, 6.24, 5.337], [2.524, 7.428, 5.712], [0.857, 7.606, 7.65], [3.625, 1.691, 6.788], [9.263, 5.832, 5.92], [10.403, 3.611, 10.573], [5.65, 8.54, 10.724], [6.183, 1.901, 12.452], [7.14, 4.288, 12.232], [8.875, 5.144, 17.546], [1.061, 4.887, 7.886], [4.727, 1.375, 17.835], [0.24, 6.236, 8.28], [2.949, 3.075, 7.275], [9.174, 3.035, 8.016], [0.988, 7.881, 6.047], [9.654, 5.048, 10.621], [3.238, 4.42, 11.313], [4.939, 6.402, 5.389], [7.831, 2.153, 5.959], [10.328, 2.272, 11.472], [10.45, 6.223, 9.835], [4.55, 7.909, 7.469], [4.753, 1.622, 10.281], [6.599, 3.22, 8.016], [0.977, 0.293, 7.931], [2.572, 4.368, 8.149], [7.401, 2.765, 11.852], [0.049, 10.455, 9.248], [0.861, 6.052, 12.591], [7.173, 9.142, 10.53], [10.41, 6.859, 5.327], [7.709, 7.092, 12.73], [3.802, 6.824, 6.504], [7.59, 2.431, 10.266], [9.294, 2.764, 6.393], [8.263, 4.805, 9.778], [5.089, 1.95, 6.121], [8.447, 8.363, 13.38], [2.852, 4.152, 9.732], [7.906, 3.385, 8.994], [1.953, 4.961, 12.127], [3.947, 0.714, 8.022], [4.184, 0.44, 12.664], [9.305, 6.053, 7.544], [10.359, 1.162, 10.311], [6.349, 5.993, 7.499], [4.466, 5.43, 11.429], [4.646, 1.773, 11.882], [7.565, 9.588, 8.993], [6.233, 4.165, 5.562], [0.726, 2.176, 12.785], [6.339, 5.727, 5.892], [6.504, 0.295, 8.767], [4.954, 0.428, 9.23], [0.486, 8.871, 11.774], [2.498, 0.951, 5.877], [7.126, 8.416, 7.974], [6.422, 2.822, 6.43], [9.533, 4.225, 5.667], [9.858, 5.498, 12.164], [5.681, 7.181, 9.809], [3.682, 3.036, 12.078], [4.595, 9.548, 10.018], [5.906, 7.376, 8.204], [1.865, 5.16, 18.486], [8.874, 3.359, 18.53], [9.987, 2.092, 17.447], [8.89, 6.925, 22.244], [5.096, 7.537, 18.5], [1.886, 8.18, 20.66], [9.932, 4.211, 14.948], [1.89, 0.205, 20.855], [3.639, 9.592, 21.144], [5.389, 8.18, 20.662], [9.957, 2.368, 14.407], [0.142, 5.776, 22.668], [3.639, 2.969, 22.615], [8.889, 5.453, 20.858], [0.139, 8.215, 22.617], [5.388, 2.929, 20.658], [7.135, 2.968, 22.614], [7.138, 8.218, 22.619], [3.64, 0.529, 22.668], [1.296, 9.606, 12.963], [1.944, 10.211, 17.032], [9.357, 7.746, 17.174], [3.639, 4.34, 21.144], [0.139, 9.59, 21.146], [5.384, 5.896, 17.396], [3.116, 6.812, 18.495], [0.14, 2.967, 22.613], [7.138, 0.528, 22.673], [1.89, 2.93, 20.659], [3.702, 9.257, 18.8], [0.49, 6.777, 18.94], [3.64, 5.778, 22.671], [1.185, 7.881, 16.414], [8.888, 8.18, 20.662], [5.391, 0.204, 20.854], [10.24, 6.088, 15.749], [5.381, 5.616, 14.291], [5.388, 5.454, 20.855], [0.207, 0.493, 15.272], [7.139, 9.59, 21.148], [0.886, 6.469, 14.136], [1.891, 6.925, 22.242], [5.415, 3.159, 18.493], [3.419, 9.313, 14.996], [6.942, 1.396, 16.353], [8.888, 0.204, 20.859], [7.146, 9.136, 14.195], [5.39, 1.675, 22.242], [8.111, 1.982, 14.962], [8.889, 1.676, 22.244], [5.389, 6.925, 22.244], [7.138, 5.779, 22.668], [3.657, 4.122, 18.957], [4.02, 10.262, 16.96], [8.291, 10.289, 16.825], [0.14, 0.528, 22.669], [1.89, 1.677, 22.242], [6.055, 3.308, 16.481], [1.238, 5.176, 16.705], [10.257, 0.226, 17.271], [7.138, 4.341, 21.143], [0.181, 4.15, 19.141], [0.14, 4.341, 21.143], [7.172, 7.695, 18.523], [7.054, 4.314, 19.124], [0.19, 9.647, 18.97], [8.958, 6.738, 18.798], [1.892, 5.455, 20.852], [6.359, 5.201, 15.908], [3.635, 8.219, 22.614], [8.888, 2.93, 20.66], [1.717, 8.359, 18.352], [5.47, 8.73, 16.898], [9.451, 8.266, 14.694], [6.064, 5.943, 12.503], [7.674, 8.377, 16.289], [5.028, 9.664, 13.853], [1.134, 7.398, 11.757], [8.886, 2.277, 12.4], [5.418, 0.428, 15.444], [1.319, 9.247, 14.915], [7.334, 1.964, 18.264], [7.827, 6.461, 15.563], [9.396, 9.003, 12.199]]}, "structure_after_r2SCAN": {"cell_angstrom": [10.5, 10.5, 28.0], "elements": "Si O O O O O O O O O Si Si O Si O O O O O Si O O Si Si Si O O Si O O O O O Si Si Si Si O O O Si O Si O O Si O Si O O O O O O O Si Si O O Si O Si Si O O Si O O O O O Si Hf Hf O Hf Hf O O O Hf O Hf O O O O O O O O O O O Hf Hf O O O O O O O O O O O Hf O O O Hf O Hf Hf O Hf O O Hf O Hf Hf O O Hf O O Hf O O Hf Hf O Hf O O O Hf O Hf O O Hf O O Zr Zr Zr O O O Zr O O O", "tags": "010010000000111110100001100110100011110101010110101010110010011000011110111212122212222222211122112221121221121212111212122211122111212111121221111111111111", "positions_angstrom": [[1.001, 0.464, 6.325], [0.759, 9.307, 10.16], [0.733, 9.462, 5.698], [10.414, 1.648, 5.983], [5.28, 8.122, 12.205], [9.079, 9.995, 8.662], [3.467, 5.588, 7.537], [7.79, 6.24, 5.337], [2.524, 7.428, 5.712], [0.857, 7.606, 7.65], [3.625, 1.691, 6.788], [9.263, 5.832, 5.92], [10.434, 3.598, 10.584], [5.651, 8.52, 10.692], [6.262, 1.791, 12.444], [7.18, 4.195, 12.326], [9.356, 4.904, 17.393], [1.061, 4.887, 7.886], [5.068, 1.148, 17.779], [0.24, 6.236, 8.28], [2.949, 3.075, 7.275], [9.174, 3.035, 8.016], [0.988, 7.881, 6.047], [9.681, 5.033, 10.641], [3.296, 4.335, 11.278], [4.939, 6.402, 5.389], [7.831, 2.153, 5.959], [10.374, 2.223, 11.422], [10.434, 6.217, 9.831], [4.55, 7.909, 7.469], [4.78, 1.599, 10.282], [6.599, 3.22, 8.016], [0.977, 0.293, 7.931], [2.572, 4.368, 8.149], [7.475, 2.693, 11.87], [0.062, 10.423, 9.227], [0.977, 6.011, 12.547], [7.165, 9.146, 10.53], [10.41, 6.859, 5.327], [7.753, 7.019, 12.533], [3.802, 6.824, 6.504], [7.62, 2.418, 10.267], [9.294, 2.764, 6.393], [8.27, 4.788, 9.821], [5.089, 1.95, 6.121], [8.51, 8.257, 13.22], [2.834, 4.078, 9.722], [7.906, 3.385, 8.994], [2.052, 4.888, 12.146], [3.947, 0.714, 8.022], [4.226, 0.376, 12.641], [9.305, 6.053, 7.544], [10.356, 1.144, 10.25], [6.349, 5.993, 7.499], [4.538, 5.333, 11.268], [4.71, 1.712, 11.885], [7.565, 9.588, 8.993], [6.233, 4.165, 5.562], [0.852, 2.01, 12.666], [6.339, 5.727, 5.892], [6.504, 0.295, 8.767], [4.955, 0.414, 9.222], [0.599, 8.783, 11.692], [2.498, 0.951, 5.877], [7.126, 8.416, 7.974], [6.422, 2.822, 6.43], [9.533, 4.225, 5.667], [9.956, 5.482, 12.184], [5.704, 7.158, 9.8], [3.772, 2.995, 12.102], [4.593, 9.521, 9.99], [5.906, 7.376, 8.204], [2.263, 4.897, 18.428], [9.246, 3.13, 18.398], [10.308, 1.801, 17.344], [9.244, 6.636, 22.127], [5.417, 7.317, 18.386], [2.241, 7.891, 20.542], [10.387, 3.946, 14.894], [2.244, -0.084, 20.737], [3.993, 9.303, 21.026], [5.743, 7.891, 20.544], [10.246, 2.099, 14.371], [0.496, 5.487, 22.55], [3.993, 2.68, 22.497], [9.244, 5.164, 20.741], [0.494, 7.926, 22.499], [5.742, 2.64, 20.541], [7.489, 2.679, 22.497], [7.493, 7.929, 22.502], [3.995, 0.24, 22.551], [1.43, 9.454, 12.902], [2.209, 9.937, 16.982], [9.632, 7.448, 16.974], [3.994, 4.051, 21.026], [0.494, 9.301, 21.029], [5.575, 5.603, 17.364], [3.435, 6.582, 18.434], [0.494, 2.678, 22.495], [7.492, 0.239, 22.556], [2.244, 2.641, 20.541], [4.028, 9.023, 18.728], [0.808, 6.507, 18.775], [3.994, 5.489, 22.553], [1.512, 7.567, 16.356], [9.243, 7.891, 20.544], [5.745, -0.085, 20.737], [10.758, 5.728, 15.827], [5.284, 5.625, 14.123], [5.742, 5.165, 20.738], [0.458, 0.183, 15.196], [7.493, 9.302, 21.031], [1.079, 6.498, 14.086], [2.245, 6.636, 22.124], [5.776, 2.966, 18.362], [3.624, 9.092, 14.919], [7.188, 1.167, 16.261], [9.242, -0.085, 20.742], [7.24, 9.042, 14.042], [5.744, 1.386, 22.124], [8.392, 1.792, 14.926], [9.243, 1.387, 22.126], [5.743, 6.636, 22.127], [7.492, 5.49, 22.551], [3.995, 3.865, 18.877], [4.284, 10.058, 16.897], [8.506, 10.058, 16.753], [0.494, 0.239, 22.551], [2.245, 1.388, 22.124], [6.265, 3.101, 16.323], [1.811, 4.837, 16.574], [10.493, -0.073, 17.172], [7.492, 4.052, 21.026], [0.555, 3.879, 19.021], [0.494, 4.052, 21.025], [7.48, 7.477, 18.404], [7.448, 4.122, 18.992], [0.463, 9.341, 18.866], [9.264, 6.517, 18.647], [2.246, 5.166, 20.734], [6.269, 5.011, 15.684], [3.99, 7.93, 22.496], [9.243, 2.64, 20.542], [2.045, 8.117, 18.268], [5.718, 8.512, 16.782], [9.452, 8.115, 14.557], [6.089, 5.886, 12.376], [7.926, 8.129, 16.109], [5.169, 9.58, 13.757], [1.258, 7.311, 11.647], [8.974, 2.208, 12.383], [5.585, 0.282, 15.37], [1.572, 8.915, 14.806], [7.643, 1.8, 18.117], [7.737, 6.221, 15.516], [9.505, 8.91, 12.086]]}, "run_times": ["melt and quench of 2 cells with the learned potential PET-MAD, 64 runs (156 atoms): 1,876 to 5,556 s each on 4 vCPUs (AMD EPYC, Intel Xeon).", "r²SCAN relaxation, 128 runs (156 atoms): 100 to 693 s each on 16 vCPUs (AMD EPYC, Intel Xeon).", "HSE06 single point, 4 runs (156 atoms): 367 to 879 s each on 16 vCPUs (AMD EPYC, Intel Xeon)."]}